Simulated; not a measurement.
{"formula": "Mn2IrGa", "space_group": "P4/mmm", "property": "orbital make-up of the electronic states", "method": {"name": "r²SCAN, with Löwdin's projections of the states", "program": "our DFT code", "known_error": "In our tests on 61 crystals, our DFT code and VASP agreed within 0.05 eV on a centre and 1 point on a share nine times in ten, but another choice of orbitals often changes a share by 10 to 60% of itself, and typically moves a centre by 0.1 eV, or by 0.3 for an early metal's d and 0.7 for a metal's p."}, "notes": ["Our DFT code projects the states on free atoms' orbitals, made orthogonal by Löwdin's method, and our own script averages over energy, so counts and shares are approximate.", "A shell's centre is the mean energy of the middle 80% of its filled states, over all its element's atoms, and its marks are the means around their 10% and 90% points. Its count includes its share of the bonds, so a formally empty shell has one too.", "Energies are from the Fermi level, and states are counted down to −12 eV, or −17 for Ga 4s and Ga 4p. A shell may have gaps between its marks, so its centre is a mean and needn't be a level. Weight in a distant band can pull a mark far out, and the centre too.", "Densities of states are of both spins, and are converged to about 5%, except beside narrow peaks and in dips. Those at the Fermi level are averaged over about 0.1 eV, so beside a steep edge they take in its tail.", "The rest of the states lies in shells that aren't named, such as most elements' outer s, or in no orbital, as between the atoms. Most metals' empty p shells aren't projected on, so their neighbours' counts and shares take in part of that weight.", "These states are calculated without spin–orbit coupling, which would split Ir 5d.", "The remaining notes are on the crystal's structure and ground state.", "r²SCAN can give a metal moments that are too large, or that the real one lacks, and can choose the wrong order.", "r²SCAN's large moments on Mn made several metals' volumes over 5% too large in our tests."], "values": {"filled_shells": {"Mn 3d": {"electrons_per_atom": 5.6, "centre_eV": -3.3, "lower_mark_eV": -5.0, "upper_mark_eV": -1.4}, "Ir 5d": {"electrons_per_atom": 8.2, "centre_eV": -3.03, "lower_mark_eV": -5.2, "upper_mark_eV": -1.2}, "Ga 4s": {"electrons_per_atom": 1.3, "centre_eV": -7.64, "lower_mark_eV": -9.7, "upper_mark_eV": -2.3}, "Ga 4p": {"electrons_per_atom": 2.6, "centre_eV": -4.14, "lower_mark_eV": -7.0, "upper_mark_eV": -1.1}}, "states_at_the_fermi_level_per_eV_per_atom": 0.5, "mean_states_per_eV_per_atom_in_ranges_from_the_fermi_level": {"−1.5 to 0 eV": 0.6, "−0.3 to 0 eV": 0.51, "0 to 0.3 eV": 0.51, "0 to 1.5 eV": 0.68}, "shares_at_the_fermi_level_percent": {"Mn 3d": 41, "Ir 5d": 22, "Ga 4p": 12, "Ga 4s": 6, "the rest": 19}, "states_at_the_fermi_level_per_eV_per_atom_of_its_element": {"Mn 3d": 0.41, "Ir 5d": 0.45, "Ga 4s": 0.12, "Ga 4p": 0.23}}, "structure": {"cell": {"a": 3.759, "c": 3.963}, "sites": [["Mn", "2e", 0, 0.5, 0.5], ["Ir", "1a", 0, 0, 0], ["Ga", "1c", 0.5, 0.5, 0]], "relaxed_in": "r²SCAN", "starting_structure": "a calculated one from the Alexandria database"}, "ground_state": {"method": "r²SCAN", "program": "our DFT code", "energy_above_hull_meV_per_atom": 0, "magnetic_order": "antiferromagnetic"}, "notes_on_the_results": {"notes": ["Within 1.5 eV of the Fermi level the density of states, per eV and atom and averaged over about 0.1 eV, is highest (1.10) at +1.45 eV. Within 1.5 eV of the Fermi level it is lowest (0.33) at −0.65 eV."]}, "run_times": {"this_property": ["Our DFT code, r²SCAN single point with density of states (8 atoms, 500 k-points, 2,916-point k-mesh for the density of states, spin-polarised): 11 s on 16 vCPUs (AMD EPYC)."]}}